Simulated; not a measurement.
{"material": "amorphous Al₆₃Si₃₇ oxide", "family": "silicate glasses and oxynitrides", "design": {"base": "Al", "second": "Si", "second_percent": 37, "third": null, "third_percent": 0, "fourth": null, "fourth_percent": 0, "nitrogen": 0}, "nominal_atomic_percent": {"Al": 23.46, "O": 62.76, "Si": 13.78}, "method": "One cell of this glass, which learned potentials quenched from the melt and DFT then relaxed. One cell's values scatter about the glass's. Springs kept the hot anions from pairing. So fast a quench leaves more disorder than a real glass has, and the composition may really crystallise or unmix. VASP then calculated the cells in r²SCAN+rVV10 at one k-point, without spin. A cell counts as relaxed if no force is over 0.15 eV/Å. A learned potential proposes how the ions follow a strain or a field, and directions in which it slides are pinned. That can leave one cell's modulus a fifth too high. The moduli are Voigt's averages, an upper bound. Neighbours are counted within 1.32 times the cation's usual distance to its three nearest anions, and their means are over the cations. The mean bond length averages each kind of bond's median. The formation energy is from the elements' crystals and molecules, whose runs had their own cutoff and k-meshes, with no correction. The electrons' responses are plain r²SCAN's. The spectrum is of independent electrons on a finer mesh, with the empty bands raised by HSE06's shift. Tauc's line is fitted where α is 30,000 to 200,000 per cm, and no gap is given where it ends well below the cells' lowest transitions. The index is at 633 nm, from ε∞ in a finite field, with that spectrum's dispersion.", "check_against_measurements": {"summary": "Against measurements on dense films and bulk glasses of oxides and oxynitrides, this method's mean error, and its root-mean-square error in a change, were: density 1% low and 5% (45 cases); Young's modulus 18% low and 21% (29 cases); index 1% high and 3% (34 cases); dielectric constant κ 3% low and 37% (76 cases); Tauc gap 13% low and 23% (31 cases, and 1 with no value). Over amorphous materials of all sorts, they were 1% high and 2% for 50 bond lengths, and 1% high and 13% for 53 coordination numbers. No formation energy or thermal conductivity was compared.", "properties": {"density": {"bar": "met", "least_change_taken_as_resolved": "12%"}, "Young's modulus": {"bar": "missed, with an error in a change of 21% (23% among films), against a bar of 11% and 64% for predicting no change", "least_change_taken_as_resolved": "26%"}, "refractive index": {"bar": "missed, with an error in a change of 4.1% among films, against a bar of 3.5% and 19% for predicting no change", "least_change_taken_as_resolved": "7%"}, "dielectric constant κ": {"bar": "missed, with an error in a change of 37% (45% among films), against a bar of 15% and 90% for predicting no change", "least_change_taken_as_resolved": "45%"}, "Tauc gap": {"bar": "missed, with an error in a change of 23%, against a bar of 9% and 39% for predicting no change", "least_change_taken_as_resolved": "26%"}, "mean bond length": {"bar": "missed, with an error in a change of 2.7% among films, against a bar of 2% and 22% for predicting no change", "least_change_taken_as_resolved": "4%"}, "mean coordination number": {"bar": "missed, with an error in a change of 13% (15% among films), against a bar of 10% and 69% for predicting no change", "least_change_taken_as_resolved": "17%"}}}, "atoms_in_the_cell": {"Al": 24, "O": 64, "Si": 14}, "density_g_per_cm3": 2.967, "youngs_modulus_gpa": 117.83, "mean_coordination": 4.395, "mean_bond_length_angstrom": 1.758, "formation_energy_ev_per_atom": -3.093, "static_dielectric_constant": 6.797, "refractive_index": 1.63, "tauc_gap_ev": 5.944, "bulk_modulus_gpa": 105.697, "shear_modulus_gpa": 44.829, "electronic_dielectric_constant": 2.622, "hse06_gap_between_levels_at_gamma_ev": 5.528, "failures": [], "structure_from_the_learned_potential": {"cubic_cell_side_angstrom": 10.506, "positions_angstrom": {"Al": [[6.495, 2.206, 2.897], [7.221, 0.346, 7.803], [9.374, 7.538, 1.895], [3.558, 10.041, 6.672], [0.024, 5.447, 3.407], [9.609, 2.282, 3.944], [3.716, 9.008, 2.065], [2.909, 5.055, 8.576], [6.416, 8.364, 3.238], [6.214, 8.519, 0.105], [4.642, 7.733, 7.928], [7.176, 0.978, 0.356], [5.92, 3.561, 5.096], [10.122, 5.435, 8.265], [1.386, 7.278, 10.398], [1.781, 1.919, 6.1], [2.594, 0.827, 0.794], [5.701, 5.247, 7.378], [6.163, 5.164, 2.094], [0.314, 7.669, 4.997], [10.089, 9.945, 0.083], [4.574, 0.177, 9.523], [8.429, 10.345, 2.765], [1.37, 0.722, 8.872]], "O": [[3.373, 1.476, 6.832], [7.603, 7.629, 10.057], [10.072, 1.924, 5.584], [2.769, 5.888, 10.103], [2.78, 7.71, 1.106], [4.48, 10.219, 5.195], [3.484, 3.454, 8.632], [3.928, 10.162, 0.674], [0.178, 3.444, 0.87], [6.123, 3.895, 3.29], [5.917, 5.417, 5.549], [2.64, 2.462, 1.463], [0.525, 5.832, 5.193], [6.815, 6.408, 3.191], [10.113, 7.197, 3.456], [0.367, 5.807, 9.953], [10.497, 8.377, 6.519], [4.692, 5.745, 1.426], [10.386, 9.926, 8.811], [0.908, 0.586, 0.169], [6.873, 0.438, 6.147], [10.488, 8.269, 0.689], [0.742, 2.019, 7.742], [8.226, 1.67, 3.123], [9.568, 5.711, 1.669], [9.543, 4.079, 4.104], [5.625, 1.883, 4.417], [10.138, 10.241, 3.425], [5.446, 1.444, 8.424], [6.618, 4.494, 8.633], [8.095, 8.587, 2.404], [7.613, 3.349, 5.584], [5.521, 8.504, 1.699], [0.635, 1.995, 3.015], [2.987, 1.046, 9.477], [8.663, 0.111, 0.916], [1.842, 8.274, 4.509], [1.406, 4.589, 2.774], [9.603, 4.037, 6.996], [4.149, 5.984, 7.8], [6.006, 1.485, 1.475], [1.86, 10.077, 7.436], [4.188, 8.045, 3.615], [7.134, 4.585, 0.796], [6.682, 10.179, 3.604], [3.674, 8.162, 6.379], [9.016, 6.717, 8.023], [8.601, 1.481, 7.86], [5.089, 3.506, 6.68], [4.819, 7.565, 9.871], [1.772, 0.639, 4.919], [6.33, 10.193, 9.957], [6.361, 7.057, 7.697], [7.821, 9.211, 7.991], [2.253, 10.294, 2.435], [1.491, 7.891, 8.779], [9.041, 4.436, 9.607], [1.975, 3.575, 5.604], [1.435, 5.3, 7.525], [4.471, 9.515, 8.167], [7.596, 2.362, 9.983], [8.387, 5.96, 5.414], [3.054, 5.997, 5.206], [6.691, 8.024, 4.999]], "Si": [[9.995, 4.805, 0.388], [8.777, 4.408, 5.554], [1.351, 3.178, 2.01], [9.722, 2.261, 7.124], [6.933, 6.48, 4.849], [5.902, 0.331, 4.926], [7.42, 3.926, 9.87], [4.361, 2.459, 7.722], [0.734, 8.923, 7.806], [3.261, 7.625, 4.887], [1.844, 5.132, 5.862], [7.763, 7.668, 8.404], [1.145, 0.338, 3.492], [3.923, 6.678, 0.435]]}}, "structure_relaxed_by_dft": {"cubic_cell_side_angstrom": 10.493, "positions_angstrom": {"Al": [[6.485, 2.193, 2.896], [7.192, 0.336, 7.821], [9.358, 7.522, 1.892], [3.54, 10.032, 6.658], [0.016, 5.439, 3.402], [9.603, 2.272, 3.941], [3.717, 9.012, 2.06], [2.901, 5.058, 8.567], [6.394, 8.351, 3.23], [6.213, 8.512, 0.094], [4.642, 7.728, 7.91], [7.172, 0.973, 0.36], [5.906, 3.556, 5.088], [10.12, 5.421, 8.257], [1.382, 7.271, 10.385], [1.767, 1.914, 6.102], [2.598, 0.834, 0.792], [5.692, 5.238, 7.363], [6.16, 5.156, 2.089], [0.311, 7.671, 4.979], [10.076, 9.93, 0.096], [4.569, 0.185, 9.507], [8.416, 10.322, 2.773], [1.361, 0.716, 8.871]], "O": [[3.364, 1.474, 6.829], [7.598, 7.614, 10.042], [10.061, 1.916, 5.583], [2.764, 5.891, 10.092], [2.782, 7.721, 1.099], [4.441, 10.208, 5.167], [3.476, 3.458, 8.631], [3.934, 10.158, 0.666], [0.197, 3.43, 0.862], [6.122, 3.884, 3.28], [5.905, 5.409, 5.54], [2.66, 2.462, 1.472], [0.522, 5.831, 5.185], [6.801, 6.404, 3.185], [10.102, 7.19, 3.445], [0.369, 5.8, 9.945], [10.47, 8.383, 6.496], [4.695, 5.744, 1.418], [10.371, 9.916, 8.812], [0.911, 0.581, 0.183], [6.815, 0.424, 6.171], [10.477, 8.257, 0.692], [0.736, 2.015, 7.742], [8.216, 1.665, 3.122], [9.551, 5.692, 1.674], [9.529, 4.068, 4.099], [5.62, 1.878, 4.417], [10.126, 10.228, 3.429], [5.441, 1.456, 8.427], [6.618, 4.482, 8.61], [8.079, 8.571, 2.403], [7.596, 3.347, 5.584], [5.518, 8.499, 1.684], [0.643, 1.991, 3.015], [2.981, 1.051, 9.464], [8.649, 0.102, 0.921], [1.843, 8.269, 4.496], [1.408, 4.591, 2.776], [9.593, 4.029, 6.989], [4.144, 5.979, 7.792], [5.993, 1.459, 1.479], [1.854, 10.068, 7.429], [4.2, 8.04, 3.603], [7.141, 4.595, 0.789], [6.676, 10.163, 3.61], [3.671, 8.151, 6.37], [9.019, 6.706, 8.007], [8.572, 1.475, 7.853], [5.073, 3.506, 6.671], [4.815, 7.568, 9.845], [1.771, 0.635, 4.924], [6.337, 10.186, 9.921], [6.359, 7.042, 7.68], [7.825, 9.195, 7.976], [2.265, 10.285, 2.434], [1.484, 7.879, 8.761], [9.042, 4.418, 9.584], [1.965, 3.566, 5.595], [1.432, 5.292, 7.514], [4.469, 9.514, 8.146], [7.602, 2.36, 9.987], [8.379, 5.958, 5.402], [3.055, 5.987, 5.191], [6.669, 8.021, 4.995]], "Si": [[9.986, 4.79, 0.388], [8.764, 4.403, 5.551], [1.366, 3.175, 2.015], [9.699, 2.255, 7.124], [6.922, 6.477, 4.845], [5.876, 0.322, 4.924], [7.42, 3.922, 9.853], [4.35, 2.459, 7.718], [0.721, 8.915, 7.791], [3.265, 7.617, 4.873], [1.842, 5.125, 5.849], [7.764, 7.651, 8.385], [1.152, 0.333, 3.494], [3.923, 6.682, 0.431]]}}, "run_times": ["melt and quench on the learned potential PET-MAD-S 1.6 (with VASP's single points, to correct its pressure), 6 runs (102 atoms): 2,758 to 7,194 s each on 4 vCPUs (AMD EPYC, Intel Xeon).", "r²SCAN+rVV10 relaxation in VASP, 6 runs (102 atoms): 183 to 449 s each on 16 vCPUs (AMD EPYC, Intel Xeon).", "r²SCAN response to a field in VASP, 4 runs (102 atoms): 922 to 1,826 s each on 16 vCPUs (AMD EPYC).", "r²SCAN+rVV10 force constants in VASP, 4 runs (102 atoms): 426 to 486 s each on 16 vCPUs (AMD EPYC, Intel Xeon).", "r²SCAN+rVV10 elastic constants in VASP, 6 runs (102 atoms): 752 to 1,011 s each on 16 vCPUs (AMD EPYC).", "HSE06 levels in VASP, 4 runs (102 atoms): 116 to 125 s each on 16 vCPUs (AMD EPYC).", "r²SCAN optical spectrum in VASP, 4 runs (102 atoms): 314 to 510 s each on 16 vCPUs (AMD EPYC, Intel Xeon)."]}